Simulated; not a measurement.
{"formula": "ErH2", "space_group": "Fm-3m", "property": "plasma frequency and Fermi velocity", "method": {"name": "r²SCAN", "program": "Our DFT code and BoltzTraP2 26.3.1", "known_error": "In our tests on 28 metals, its plasma frequencies missed the measured ones by 13% in the median and were mostly too high, most of all in the magnets Fe and FeSn, at 1.7 and 2.6 times the measured."}, "notes": ["BoltzTraP2 interpolated the bands from 195 irreducible k-points. The sums over the Fermi surface are at 300 K, without spin–orbit coupling. The plasma frequency is Drude's, unscreened. All electrons are taken to have one mean free path λ, which isn't calculated. Correlations that make electrons heavier are left out.", "The remaining notes are on the crystal's structure and ground state.", "Er is calculated as trivalent, with its 4f electrons held in the core, so their moment and levels are left out. Its PAW file is pslibrary's, regenerated with an added f projector that was set by agreement with VASP."], "values": {"plasma_frequency_eV": 5.02, "rms_fermi_velocity_1e5_m_per_s": 7.36, "resistivity_times_mean_free_path_1e-16_ohm_m2": 14.5}, "structure": {"cell": {"a": 5.1}, "sites": [["Er", "4a", 0, 0, 0], ["H", "8c", 0.25, 0.25, 0.25]], "relaxed_in": "r²SCAN", "starting_structure": "a measured one from the Crystallography Open Database"}, "ground_state": {"method": "r²SCAN", "program": "our DFT code", "energy_above_hull_meV_per_atom": 0, "magnetic_order_without_4f_moments": "none"}, "run_times": {"this_property": ["Our DFT code, r²SCAN single point with band energies, 3 runs (3 atoms, 11×11×11 k-mesh): from 2 s (bands at 84 k-points) to 4 s (bands at 320 k-points) on 4 vCPUs (AMD EPYC), summing to 9 s.", "BoltzTraP2, band interpolation and Boltzmann transport, 2 runs (3 atoms, 1 band): 6 s (84 irreducible k-points) and 7 s (195 irreducible k-points) on 4 vCPUs (Intel Xeon).", "Together these used 88 vCPU-seconds."]}}